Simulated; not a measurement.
{"formula": "CeEuCoH6", "space_group": "F-43m", "property": "Bader charges", "method": {"name": "r²SCAN, with Bader's analysis of the density", "program": "our DFT code", "known_error": "In our tests on over 100 crystals, our DFT code's and VASP's mean charges of an element differed by 0.01 e in the median, and by about 0.3 e at most, in perchlorates, where our DFT code's match a calculation with all the electrons."}, "notes": ["A Bader charge is not an oxidation state: in a salt it's usually smaller, and in an alloy it also counts how the atoms share the space.", "Our own script averages the atoms' charges, and gives any maximum of the density on a bond between two like atoms of a non-metal or metalloid to those atoms.", "The remaining notes are on the crystal's structure and ground state.", "r²SCAN leaves the 4f electron of trivalent Ce at the Fermi level, which can make an insulator a metal. A partly filled 4f shell has several states in r²SCAN, and a calculation can end in one that is up to 0.1 eV per atom above the lowest. r²SCAN can make the volume of a compound of divalent Eu 5% too small.", "r²SCAN puts europium's filled 4f states too high, so the real gap may be much wider than r²SCAN's.", "r²SCAN can choose the wrong magnetic order, or give one to a crystal that really has none.", "r²SCAN puts the magnetic metals Cr, Fe and Co too low in energy beside many of their compounds, so this crystal's energy above the hull may be too high."], "caution": "The crystal's structure or ground state is in some doubt; see the notes after the results.", "values": {"mean_charges_e": {"Ce": 1.67, "Eu": 1.39, "Co": 0.3, "H": -0.56}, "mean_basin_volumes_Å3": {"Ce": 20.2, "Eu": 18.4, "Co": 10.9, "H": 7.6}}, "structure": {"cell": {"a": 7.24}, "sites": [["Ce", "4a", 0, 0, 0], ["Eu", "4b", 0.5, 0.5, 0.5], ["Co", "4c", 0.25, 0.25, 0.25], ["H", "24g", 0.017, 0.25, 0.25]], "relaxed_in": "r²SCAN", "starting_structure": "a calculated one, made by putting other elements into a structure from the Materials Project or the Crystallography Open Database and relaxing it with the learned potential PET-OMat"}, "ground_state": {"method": "r²SCAN", "program": "our DFT code", "energy_above_hull_meV_per_atom": 17, "magnetic_order": "antiferromagnetic", "kind_of_order_is_decided_in_this_method": false}, "notes_on_the_results": {"notes": ["The remaining notes are on the crystal's structure and ground state.", "The magnetic order is undecided, since the lowest states are too close to rank with confidence.", "In its magnetic order, a distortion strains the crystal by up to 0.5% and shifts atoms by up to 0.03 Å, which is averaged out in the structure that is given."]}, "run_times": {"this_property": ["Our DFT code, r²SCAN single point with Bader charges (18 atoms, 512 k-points, spin-polarised): 73 s on 16 vCPUs (Intel Xeon)."]}}